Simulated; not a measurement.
{"formula": "Cs2GaNpCl6", "space_group": "Fm-3m", "property": "relaxed structure and formation energy", "method": {"name": "r²SCAN+rVV10", "program": "dft", "known_error": "On compounds of Pa to Cm in our tests, with or without rVV10, it missed over 50 measured formation enthalpies by 0.07 to 0.08 eV per atom and 147 volumes by 2.2% on average."}, "notes": ["A learned potential took the relaxation's first steps, and DFT finished it. No distortion of lower symmetry was looked for, except any that an order of spins or orbitals brings, so the crystal may be unstable against one.", "The values with spin–orbit coupling rest on a further run, with no atom moved and the spins started along c. All the others leave it out. With Pa to Cm we haven't tested the coupling's effect on the formation energy against measurement, and it can differ much between functionals and between programs.", "The hull is built from a list of measured and predicted phases of these elements, in the same method. Most of those were relaxed by a learned potential and then loosely by DFT, which in a few left the potential's cell as it was.", "In our tests the cohesive energies of Th to Cm missed by up to 1 eV per atom.", "The formation energy is relative to bcc Cs, α-Ga, α-Np and Cl₂ molecules.", "Our list of phases has no other structure of this formula, so none was compared.", "A partly filled 5f shell has several states in r²SCAN, and a calculation can end in one that is up to 0.1 eV per atom above the lowest, with another gap and another ranking of the magnetic orders.", "The moments on neptunium are the spins alone, without the orbital moment, which opposes the spin and is usually as large or larger. The real moments on neptunium, and their order, may be quite different, or they may vanish.", "Neptunium has no stable isotope, so this crystal is radioactive.", "Its gap is called direct or indirect in the zone of the magnetic cell, which is twice as large as the crystal's primitive cell and folds its bands. r²SCAN puts the filled 5f levels of neptunium too high and the empty ones too low, so the real gap may be much wider than r²SCAN's, as it was by 1.5 to 2 eV in our tests of three dioxides.", "With spin–orbit coupling a gap in r²SCAN+rVV10 is usually too narrow, so it needn't be nearer the real one than the gap without.", "r²SCAN+rVV10 can choose the wrong magnetic order, or give one to a crystal that really has none."], "caution": "Some of these results are doubtful; see the notes after them.", "values": {"formation_energy_eV_per_atom": -2.082, "energy_above_hull_meV_per_atom": 110, "cohesive_energy_eV_per_atom": 3.82, "band_gap_eV": 1.88, "gap_is_direct": true, "least_direct_gap_eV": 1.88, "density_g_per_cm3": 3.79, "volume_Å3_per_atom": 34.45, "magnetic_order": "antiferromagnetic", "kind_of_order_is_decided_in_this_method": false, "net_moment_μB_per_formula_unit": 0.0, "formation_energy_with_spin_orbit_eV_per_atom": -2.066, "band_gap_with_spin_orbit_eV": 1.7, "dimensions_of_bonding": 3, "is_polar": false, "nearest_neighbours_Å": {"Np–Cl": 2.71, "Ga–Cl": 2.85, "Cs–Cl": 3.93}, "neighbours": {"Cs": "12 Cl at 3.93 Å [CsCl₁₂ cuboctahedron]", "Ga": "6 Cl at 2.85 Å [GaCl₆ octahedron]", "Np": "6 Cl at 2.71 Å [NpCl₆ octahedron]", "Cl": "1 Np at 2.71 Å, 1 Ga at 2.85 Å and 4 Cs at 3.93 Å"}, "lowest_mixture_of_other_formulas": [{"formula": "Cs2NpCl5", "space_group": "Pnma", "share_of_atoms": 0.6, "formation_energy_eV_per_atom": -2.477, "structure_is_by_analogy": true}, {"formula": "CsGaCl3", "space_group": "P-1", "share_of_atoms": 0.25, "formation_energy_eV_per_atom": -1.808, "structure_is_by_analogy": true}, {"formula": "NpCl3", "space_group": "P6_3/m", "share_of_atoms": 0.1, "formation_energy_eV_per_atom": -2.533, "structure_is_from": "the Materials Project"}, {"formula": "Ga", "share_of_atoms": 0.05}], "energy_above_that_mixture_meV_per_atom": 110}, "structure": {"cell": {"a": 11.128}, "sites": [["Cs", "8c", 0.25, 0.25, 0.25], ["Ga", "4a", 0, 0, 0], ["Np", "4b", 0.5, 0.5, 0.5], ["Cl", "24e", 0.2561, 0, 0]], "relaxed_in": "r²SCAN+rVV10", "before_relaxation": {"source": "a calculated one from the Alexandria database", "space_group": "Fm-3m", "cell": {"a": 11.316}, "sites": [["Cs", "8c", 0.25, 0.25, 0.25], ["Ga", "4a", 0, 0, 0], ["Np", "4b", 0.5, 0.5, 0.5], ["Cl", "24e", 0.2595, 0, 0]]}}, "notes_on_the_results": {"notes": ["Through its 6 Cl, Ga shares corners with 6 Np. Through its 6 Cl, Np shares corners with 6 Ga. That count leaves out Cs.", "In its magnetic order, a distortion strains the crystal by up to 0.6% and shifts atoms by up to 0.06 Å, which is averaged out in the structure that is given.", "Its orders lie further apart than couplings of spins could put them, mostly by their fillings of the 5f orbitals, so the order is in doubt."]}, "run_times": {"relaxation_and_ground_state": ["The learned potential PET-OMat, first guess at the structure, which DFT may not use (10 atoms): 12 s on 4 vCPUs (AMD EPYC).", "r²SCAN+rVV10 single point, 3 runs (10 atoms, spin-polarised): from 30 s (4×4×4 k-mesh, light settings) to 58 s (3×3×3 k-mesh) on 4 vCPUs (Intel Xeon), summing to 2.3 min.", "r²SCAN+rVV10 single point, 2 runs (20 atoms, 32 k-points, spin-polarised, light settings): 22 to 28 s each on 16 vCPUs (Intel Xeon).", "r²SCAN+rVV10 relaxation, 5 runs (spin-polarised): from 69 s (10 atoms, 4×4×4 k-mesh, 6 steps) to 3.4 min (20 atoms, 16 k-points, 9 steps) on 16 vCPUs (Intel Xeon), summing to 9.8 min.", "r²SCAN+rVV10 single point with band energies, 3 runs (20 atoms, 16 k-points, spin-polarised): from 49 s (bands at 26 k-points) to 73 s (bands at 21 k-points) on 16 vCPUs (Intel Xeon), summing to 2.9 min.", "r²SCAN+rVV10+SOC single point with band energies, 2 runs (20 atoms, 16 k-points): 18 min (bands at 9 k-points) and 67 min (with a search for the band edges over many further k-points) on 16 vCPUs (Intel Xeon).", "Together these used 27 vCPU-hours."]}}